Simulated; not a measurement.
{"formula": "MgW4O12", "space_group": "P1", "property": "plasma frequency and Fermi velocity", "method": {"name": "r²SCAN+U (U = 3 eV on W)", "program": "The DFT code and BoltzTraP2 26.3.1", "known_error": "In our tests on 28 metals, its plasma frequencies missed the measured ones by 13% in the median and were mostly too high, most of all in the magnets Fe and FeSn, at 1.7 and 2.6 times the measured."}, "notes": ["BoltzTraP2 interpolated the bands from 282 irreducible k-points. The sums over the Fermi surface are at 300 K, without spin–orbit coupling. The plasma frequency is Drude's, unscreened. All electrons are taken to have one mean free path λ, which isn't calculated. Correlations that make electrons heavier are left out.", "These figures depend on the U, and this method can leave a real Mott insulator metallic.", "These are the figures of the magnetic order that is given, and can change much with that order.", "The remaining notes are on the crystal's structure and ground state.", "The magnetic orders were compared without spin–orbit coupling, which is strong on W, and can change which is lowest.", "r²SCAN+U can choose the wrong magnetic order, or give one to a crystal that really has none.", "A U can give moments to a compound with one d electron that really has none, as it does the metal SrVO₃, and VO₂, whose ions really pair."], "caution": "The crystal's structure or ground state is in some doubt; see the notes after the results.", "structure": {"cell": {"a": 7.53, "b": 7.425, "c": 8.438, "alpha": 89.91, "beta": 63.54, "gamma": 90.1}, "sites": [["Mg", "1a", 0.0205, 0.033, 0.0024], ["Mg", "1a", 0.5216, 0.9915, 0.9997], ["W", "1a", 0.135, 0.809, 0.2715], ["W", "1a", 0.1517, 0.3132, 0.2429], ["W", "1a", 0.3869, 0.7837, 0.7588], ["W", "1a", 0.4084, 0.2889, 0.7383], ["W", "1a", 0.6375, 0.7978, 0.2682], ["W", "1a", 0.6436, 0.3023, 0.2456], ["W", "1a", 0.8963, 0.7749, 0.763], ["W", "1a", 0.8976, 0.2801, 0.7365], ["O", "1a", 0.0208, 0.7494, 0.5039], ["O", "1a", 0.0237, 0.3436, 0.4967], ["O", "1a", 0.1285, 0.5557, 0.206], ["O", "1a", 0.1382, 0.2467, 0.7668], ["O", "1a", 0.1386, 0.8648, 0.766], ["O", "1a", 0.1614, 0.055, 0.3009], ["O", "1a", 0.2589, 0.8765, 0.0099], ["O", "1a", 0.2975, 0.236, 0.0008], ["O", "1a", 0.3322, 0.5447, 0.7977], ["O", "1a", 0.3975, 0.3472, 0.2468], ["O", "1a", 0.4063, 0.7766, 0.2268], ["O", "1a", 0.4631, 0.0483, 0.7082], ["O", "1a", 0.5162, 0.752, 0.5047], ["O", "1a", 0.5222, 0.3392, 0.4966], ["O", "1a", 0.5808, 0.0527, 0.2947], ["O", "1a", 0.6242, 0.7811, 0.7952], ["O", "1a", 0.651, 0.3444, 0.7429], ["O", "1a", 0.7049, 0.5536, 0.2084], ["O", "1a", 0.7466, 0.2342, 0.9946], ["O", "1a", 0.776, 0.8774, 0.0055], ["O", "1a", 0.8769, 0.0458, 0.6992], ["O", "1a", 0.8939, 0.8545, 0.2535], ["O", "1a", 0.9118, 0.2511, 0.2181], ["O", "1a", 0.9164, 0.5423, 0.8014]], "relaxed_in": "r²SCAN+U (U = 3 eV on W)", "starting_structure": "a calculated one from the Materials Project"}, "values": {"plasma_frequency_eV": 2.54, "rms_fermi_velocity_1e5_m_per_s": 5.88, "resistivity_times_mean_free_path_1e-16_ohm_m2": 45.6, "lowest_plasma_frequency_eV": 1.93, "highest_plasma_frequency_eV": 2.86, "resistivity_times_mean_free_path_along_best_axis_1e-16_ohm_m2": 36.8, "resistivity_times_mean_free_path_along_worst_axis_1e-16_ohm_m2": 73.9, "spin_polarisation_of_current_percent": 35}, "ground_state": {"method": "r²SCAN+U", "program": "dft", "energy_above_hull_meV_per_atom": 97, "magnetic_order": "ferrimagnetic"}, "notes_on_the_results": {"notes": ["The plasma frequency is 2.86 eV along a, 2.71 along b and 1.93 normal to the ab plane, with a root mean square of 2.54.", "The resistivity times λ is 36.8 × 10⁻¹⁶ Ω m² along a, 39.7 at 2° from b and 73.9 normal to the ab plane, with a harmonic mean of 45.6.", "The mean plasma frequency is 2.09 eV for the majority spin and 1.44 eV for the minority spin, which add in squares. In these sums the two spins have 0.06 and 0.03 states per eV and atom, with root-mean-square velocities of 6.13 and 5.44 × 10⁵ m/s. With one relaxation time, the current's spin polarisation is 35%, in favour of the majority spin.", "The remaining notes are on the crystal's structure and ground state.", "The crystal's structure is within 0.1 Å of space group Cm.", "The crystal's relaxation began in space group P1 with 17 atoms in the primitive cell, and didn't keep that symmetry.", "Another structure of this formula, one from the Materials Project in space group Pm, lies 18 meV per atom below the crystal.", "The ground state's Fermi level lies about 1.1 eV above a gap of about 1.5 eV, with 4 electrons between them for every 34 atoms.", "The crystal comes out as a metal with its U, which suits insulators: a U favours moments, and an order of charges or orbitals that would open a gap can be missed."]}, "run_times": {"this_property": ["r²SCAN+U single point with band energies, 3 runs (34 atoms, 240 k-points, spin-polarised): from 2.7 min (bands at 110 k-points) to 9.0 min (bands at 282 k-points) on 16 vCPUs (AMD EPYC), summing to 18 min.", "BoltzTraP2, band interpolation and Boltzmann transport, 2 runs (34 atoms, 11 bands): 3 s (282 irreducible k-points) and 4 s (110 irreducible k-points) on 4 vCPUs (Intel Xeon).", "Together these used 4.8 vCPU-hours."]}}